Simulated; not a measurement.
{"formula": "HgRh2Se4", "space_group": "Fd-3m", "property": "Bader charges", "method": {"name": "r²SCAN, with Bader's analysis of the density", "program": "our DFT code", "known_error": "In our tests on over 100 crystals, our DFT code's and VASP's mean charges of an element differed by 0.01 e in the median, and by about 0.3 e at most, in perchlorates, where our DFT code's match a calculation with all the electrons."}, "notes": ["A Bader charge is not an oxidation state: in a salt it's usually smaller, and in an alloy it also counts how the atoms share the space.", "Our own script averages the atoms' charges, and gives any maximum of the density on a bond between two like atoms of a non-metal or metalloid to those atoms.", "The values leave out spin–orbit coupling."], "caution": "The crystal's structure or ground state is in some doubt; see the notes after the results.", "values": {"mean_charges_e": {"Hg": 0.39, "Rh": 0.38, "Se": -0.28}, "mean_basin_volumes_Å3": {"Hg": 27.2, "Rh": 15.9, "Se": 23.7}}, "structure": {"origin_choice": 2, "cell": {"a": 10.717}, "sites": [["Hg", "8a", 0.125, 0.125, 0.125], ["Rh", "16d", 0.5, 0.5, 0.5], ["Se", "32e", 0.268, 0.268, 0.268]], "relaxed_in": "r²SCAN", "starting_structure": "a calculated one, made by putting other elements into a structure from the Materials Project or the Crystallography Open Database and relaxing it with the learned potential PET-OMat"}, "ground_state": {"method": "r²SCAN", "program": "our DFT code", "energy_above_hull_meV_per_atom": 2, "magnetic_order": "none"}, "notes_on_the_results": {"notes": ["The remaining notes are on the crystal's structure and ground state.", "In r²SCAN, a gap as narrow as this crystal's is often half the real one, or less."]}, "run_times": {"this_property": ["Our DFT code, r²SCAN single point with Bader charges (14 atoms, 5×5×5 k-mesh): 34 s on 4 vCPUs (Intel Xeon)."]}}